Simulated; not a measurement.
{"formula": "TlAgMnCl4", "space_group": "P2_1/m", "property": "altermagnetism and spin splitting", "method": {"name": "r²SCAN+U+rVV10 (U = 1.7 eV on Mn)", "program": "dft", "known_error": "Its classing of a given order agreed with a second analysis for all 137 antiferromagnets in our tests, so it is as sure as the calculated order and structure."}, "notes": ["The values leave out spin–orbit coupling.", "The remaining notes are on the crystal's structure and ground state.", "In our tests on five chlorides and bromides, the gap in r²SCAN with a U was up to 1.5 eV too narrow.", "With spin–orbit coupling a gap in r²SCAN+U+rVV10 is usually too narrow, so it needn't be nearer the real one than the gap without.", "r²SCAN+U+rVV10 can choose the wrong magnetic order, or give one to a crystal that really has none."], "values": {"is_altermagnet": false, "largest_spin_moment_within_a_sphere_μB": 4.3}, "structure": {"cell": {"a": 6.274, "b": 6.907, "c": 8.634, "beta": 105.35}, "sites": [["Tl", "2e", 0.2287, 0.25, 0.0488], ["Ag", "2e", 0.1837, 0.25, 0.5316], ["Mn", "2e", 0.7643, 0.25, 0.6717], ["Cl", "2e", 0.5177, 0.25, 0.4149], ["Cl", "2e", 0.6332, 0.25, 0.9017], ["Cl", "4f", 0.0378, -0.0016, 0.7175]], "relaxed_in": "r²SCAN+U+rVV10 (U = 1.7 eV on Mn)", "starting_structure": "a calculated one from the Alexandria database"}, "ground_state": {"method": "r²SCAN+U+rVV10", "program": "dft", "energy_above_hull_meV_per_atom": 79, "magnetic_order": "antiferromagnetic"}, "notes_on_the_results": {"notes": ["In the calculated order, spins are opposed in all of the Mn–Mn pairs at 5.15 Å and in all at 5.84 Å. The real crystal's pattern can be another.", "It isn't an altermagnet, since an inversion takes one spin's atoms to the other's, which makes the two spins' bands the same at every k-point. None of the orders that were searched is one."]}}